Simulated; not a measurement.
{"formula": "RbLaW2O8", "space_group": "C2/m", "property": "point defect", "of": {"defect": "Eu on La's site"}, "method": {"name": "HSE06 supercell at one k-point, with the atoms held where r²SCAN left them after a search in PBEsol, and corrected for its size", "program": "VASP 6.6.1, with our DFT code for the band gap and the permittivities, and pydefect 0.10.1 for the correction", "known_error": "Levels of a 4f shell weren't checked against measurement, but in r²SCAN Eu's lay 1.1 and 2.9 eV nearer the valence band, in two crystals, than an empirical model of spectra puts them."}, "notes": ["Charges from +2 to −2 were calculated, in a supercell of 96 atoms whose images lie 10.9 Å apart. There, at one mean-value k-point, away from Γ, VASP relaxed 17 defect structures with PBEsol, and then, with r²SCAN, the best at each charge that the defect held. A relaxation stops, often at its first step in the second functional, once it is predicted to gain under 4 meV more in the first or 8 meV in the second, and that gain is counted. One that runs out of steps may have up to 50 meV left. The size correction (after Kumagai and Oba) uses a static permittivity of 12.3 to 14.2 by axis.", "Each charge's spin was set by Hund's rule. An electron that might trap itself beside it wasn't sought. Only the nearest neighbours are listed, so longer bonds may be left out.", "In such a compound of W, HSE06's gap may be too wide as well as too narrow, and the levels' depths err with it.", "The remaining notes are on the crystal's structure and ground state.", "In a wide-gap oxide of Ti, V, Nb, Ta, Mo or W, the gap in r²SCAN is typically 0 to 15% below the measured edge of absorption, by our tests."], "caution": "Some of these results are doubtful; see the notes after them.", "values": {"host_band_gap_eV": 5.2, "stable_charges": null, "transition_levels": [{"charges": "+2/0", "above_valence_band_eV": null, "below_conduction_band_eV": null}, {"charges": "0/-1", "above_valence_band_eV": null, "below_conduction_band_eV": null}]}, "structure": {"cell": {"a": 10.39, "b": 10.941, "c": 7.682, "beta": 126.03}, "sites": [["Rb", "4i", 0.1853, 0, 0.5322], ["La", "4g", 0, 0.1973, 0], ["W", "4h", 0, 0.3369, 0.5], ["W", "4i", 0.3024, 0, 0.0672], ["O", "4i", 0.0836, 0, 0.9084], ["O", "4i", 0.4859, 0, 0.6547], ["O", "8j", 0.0438, 0.2389, 0.3571], ["O", "8j", 0.1667, 0.3745, 0.0519], ["O", "8j", 0.2154, 0.3743, 0.7307]], "relaxed_in": "r²SCAN", "starting_structure": "a measured one from the Crystallography Open Database"}, "ground_state": {"method": "r²SCAN", "program": "our DFT code", "energy_above_hull_meV_per_atom": 0, "magnetic_order": "none"}, "notes_on_the_results": {"notes": ["VASP then ran HSE06 on three of the defect's structures and on the perfect cell, with the atoms held. Those are the states that were stable in r²SCAN or might become so, with any other spin that lay lowest in PBEsol but that neither of the two could hold, and the hybrid hasn't tested any other charge. The valence-band top is the perfect cell's highest level, moved by r²SCAN's step from its k-point to the true top, and the gap of 5.2 eV is HSE06's by our DFT code. These values leave out spin–orbit coupling, which narrows the ground state's gap by 0.08 eV.", "As the Fermi level rises through the gap, the defect's charge seems to go from +2 to 0, then −1. (+2/0) isn't settled: at a charge of +1, a further electron may well be held like the one before it, but this method can't show by how much. Whatever that state's energy, the charges +2 and 0 cross 0.23 eV above the valence-band top and 4.97 eV below the conduction-band bottom. The charge of 0 may not be stable at all, since the state at a charge of +1 may lie lower. (0/−1) isn't settled, and came out 3.59 eV above the valence-band top and 1.61 eV below the conduction-band bottom.", "Counting from the valence-band top, the study from r²SCAN's energies, in the same gap, has (0/−1) at 3.18 eV.", "At a charge of 0, with six unpaired electrons and 99% of the atoms' spin on one Eu, it has 8 O at 2.41 to 2.50 Å, where La had 8 O at 2.47 to 2.57 Å. At a charge of −1, with seven unpaired electrons and 97% of the atoms' spin on one Eu, it has 8 O at 2.46 to 2.62 Å, where La had 8 O at 2.47 to 2.57 Å. At a charge of +2, with four unpaired electrons and 71% of the atoms' spin on one Eu, it has 8 O at 2.40 to 2.49 Å, where La had 8 O at 2.47 to 2.57 Å.", "At a charge of +2, HSE06 leaves a force of 1.5 eV/Å, net of any in the perfect cell, on an atom, so that state might gain up to some tenths of an eV by relaxing. At a charge of +2 a carrier has a wide orbital, which in so small a cell gains up to 0.09 eV too much by exchange with itself, so it may be bound that much less.", "Where Eu has a partly filled d or f shell, its levels are less sure, since its structures and spins come from semilocal functionals, and a hybrid too can misplace such a shell. At a charge of +2 the host's own atoms have taken moments in the hybrid, which the runs without spin lack. That can make it far too stable, so these levels and energies can't be trusted. Spin–orbit coupling is left out, though it is strong in the f shell of Eu.", "Another form of this crystal is 2 meV per atom lower, so this one may be unstable to a distortion that this supercell can't hold."]}, "run_times": {"this_property": ["Our DFT code, r²SCAN single point (24 atoms, 3×3×3 k-mesh): 12 s on 4 vCPUs (Intel Xeon 6975P-C).", "Our DFT code, HSE06 single point with band energies (24 atoms, 16 k-points, bands at 4 k-points): 57 s on 16 vCPUs (AMD EPYC).", "Our DFT code, r²SCAN single point with band energies (24 atoms, 60 k-points, bands at 4 k-points): 9 s on 16 vCPUs (Intel Xeon).", "Our DFT code, r²SCAN DFPT Γ-point phonons, permittivity and Born charges with their ground state (24 atoms, 3×3×3 k-mesh, further k-points of its own for the field's response): 6 s on one H100 GPU.", "pydefect, finite-size charge corrections, 19 runs: 2 to 4 s each on 4 vCPUs, summing to 51 s.", "Its runs, timed or not, include those on the perfect crystal, and the semilocal search for the defect's structures."]}}